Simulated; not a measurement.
{"material": "YHg", "space_group": "Pm-3m (221)", "method": "Plane-wave PAW DFT in our DFT code, on a perfect, fully ordered crystal, which may really be disordered, or stable only at another pressure or temperature. The main method, r²SCAN, relaxed it at 0 K within its space group, and searched its primitive cell for a lower electronic or magnetic state. Its Fermi surface is in r²SCAN, PBEsol, LAK (the meta-GGA of Lebeda, Aschebrock and Kümmel), HSE06 and r²SCAN with spin–orbit coupling, all from that structure and any moments, with no further search. Spin–orbit coupling is left out unless it's named. The interpolated bands were cut into sheets at a row of energies, for a thermal mean at 295 K, and Chambers's formula was summed over the electrons' semiclassical orbits on them, without magnetic breakdown. Except in any section on phonons, the scattering isn't calculated. Every state is assumed to have either the same mean free path λ or the same relaxation time, whose size then cancels from the weak-field Hall coefficient.", "definitions": "The Hall tensor R is that of E = (R B) × J, and is negative for electrons. Its mean is a third of its trace. The Hall density is 1/|eR|, from that mean, and counts the carriers only for a single round pocket. ρλ is the resistivity times an equal path, and its mean is that of the mean conductivity. The Hall mobility is the size of the mean R over the mean resistivity, so in an anisotropic metal it mixes directions. It's left out where the anisotropy is extreme, or puts it above the mobility for every choice of axes. The ballistic conductance is per area of the named plane. x lies along a, y in the plane of a and b, and z at right angles to both.", "tests": "Our tests, as shares of a Hall tensor's largest component (or of 0.5e-10 m³/C, if that is more), for assumed scattering: in the main method, finer meshes and sheets moved about 4,000 metals' tensors at 0 K by a median 0.3%, about one in 100 by over 10%, and the worst by 56%. Our own sum over the triangles stands in for the orbits where the usual sheets failed, where ρλ differs over tenfold between directions, or where the tensors at 0 and 295 K lie very far apart. In PBEsol, VASP with BoltzTraP2 repeated 131 cells of up to 8 atoms within a median 2.5% for equal paths and 5% for equal times, though a tenth were over about 20% off, and the worst 73%. The finer settings moved the mean transverse magnetoresistance at 100 T nm by a median 0.3% of itself and up to 20%, where it's over 0.001%. HSE06's k-mesh is twice as coarse as the others', and neither it nor the phonons' meshes were tested.", "lab_check": "Our Hall coefficients missed their lab check, which was fixed beforehand for equal paths. In 15 nonmagnetic compounds at room temperature, two of them silicides and none an aluminide, the main method's differed from the measured ones by a median 59%, with one sign wrong, and 5 of 14 elements' signs were wrong too. For equal times the compounds' differed by 57%, with no sign wrong. With the phonons' own scattering they differed by 39%, with no sign wrong, in the 14 that gave a value. Most of the measurements are of films or were read off figures, and three doubtful ones were left out. Other studies of three of our worst misses, which we looked for only afterwards, differ from those used by up to tenfold and lie nearer to ours, so these figures may overstate our errors up to twofold.", "series": ["Crystals in Pm-3m with 1 Hg and 1 X in the primitive cell: Hall coefficients", "Crystals in Pm-3m with 1 Y and 1 X in the primitive cell: Hall coefficients"], "doubts": ["Some of these results are doubtful; see the notes after them."], "with_the_phonons'_scattering": {"method": "The linearised Boltzmann equation was solved at 295 K, at each functional's own 0 K lattice and without spin–orbit coupling, with harmonic phonons and their couplings from density-functional perturbation theory. It leaves out thermal expansion, anharmonicity, defects and all other scattering. The mean free path is ρλ over the resistivity, averaged over three axes.", "by_method": {"r²SCAN": {"Hall_coefficient_1e-10_m3_C": -0.806, "resistivity_uohm_cm": 33.6, "mean_free_path_nm": 3.76, "Hall_mobility_cm2_V_s": 2.4, "cell_lengths_A": [3.705, 3.705, 3.705]}, "PBEsol": {"Hall_coefficient_1e-10_m3_C": -1.27, "resistivity_uohm_cm": 43.4, "mean_free_path_nm": 2.71, "Hall_mobility_cm2_V_s": 2.9, "cell_lengths_A": [3.666, 3.666, 3.666]}, "RPBE": {"Hall_coefficient_1e-10_m3_C": 0.403, "resistivity_uohm_cm": 34.4, "mean_free_path_nm": 3.71, "Hall_mobility_cm2_V_s": 1.2, "cell_lengths_A": [3.769, 3.769, 3.769]}}, "the_resistivity's_lab_check": "This method missed its lab check. At room temperature the main method differed from the measured phonon-limited resistivities of 10 compounds by a factor of 1.6 on average (7 too low). Studies of one compound can differ by 70%. It differed from 16 less certain values, most of which include defects' resistance, by a factor of 1.9 on average (15 too low).", "notes_on_the_results": {"doubts": ["With the phonons' scattering, the methods disagree on the mean Hall coefficient's sign."]}}, "Hall_coefficient_at_295_K_for_assumed_scattering_1e-10_m3_C": {"r²SCAN": {"equal_mean_free_paths": 1.09, "equal_relaxation_times": -0.728}, "PBEsol": {"equal_mean_free_paths": 0.784, "equal_relaxation_times": -1.16}, "LAK": {"equal_mean_free_paths": 1.05, "equal_relaxation_times": -0.8}, "HSE06": {"equal_mean_free_paths": 1.06, "equal_relaxation_times": -0.112}, "r²SCAN with spin–orbit coupling": {"equal_mean_free_paths": 0.783, "equal_relaxation_times": -1.65}}, "its_mean_for_equal_paths": {"sign": "All 5 methods with a value have it positive, though they share that assumption.", "range_across_methods_1e-10_m3_C": 0.307, "as_percent_of_their_mean_size": 32.0, "equal_times_give_the_opposite_sign_in": ["r²SCAN", "PBEsol", "LAK", "HSE06", "r²SCAN with spin–orbit coupling"]}, "by_band_in_r²SCAN_for_equal_paths": {"about": "The bands near the Fermi level, upwards in energy, but for those with next to no part. Two that a screw axis sticks together on a face of the zone count as one.", "bands": [{"percent_of_the_conductivity": 21.1, "part_of_the_mean_Hall_coefficient_1e-10_m3_C": 1.18}, {"percent_of_the_conductivity": 72.7, "part_of_the_mean_Hall_coefficient_1e-10_m3_C": 0.401}, {"percent_of_the_conductivity": 6.2, "part_of_the_mean_Hall_coefficient_1e-10_m3_C": -0.49}]}, "magnetoresistance": {"about": "The rise of the resistivity in a field, in % and to no finer than 0.001, for equal paths. It depends only on the field times the path. A mean is over fields and currents along x, y and z. These values have no lab check.", "transverse_mean": {"r²SCAN": {"100 T nm": 1.0, "1000 T nm": 23.0}, "PBEsol": {"100 T nm": 1.1, "1000 T nm": 26.0}, "LAK": {"100 T nm": 1.1, "1000 T nm": 24.0}, "HSE06": {"100 T nm": 1.1, "1000 T nm": 24.0}, "r²SCAN with spin–orbit coupling": {"100 T nm": 0.6, "1000 T nm": 21.0}}, "longitudinal_mean": {"r²SCAN": {"100 T nm": 0.2, "1000 T nm": 4.4}, "PBEsol": {"100 T nm": 0.24, "1000 T nm": 5.7}, "LAK": {"100 T nm": 0.2, "1000 T nm": 4.3}, "HSE06": {"100 T nm": 0.19, "1000 T nm": 3.9}, "r²SCAN with spin–orbit coupling": {"100 T nm": 0.14, "1000 T nm": 4.3}}}, "Fermi_surface": {"r²SCAN": {"rho_lambda_1e-16_ohm_m2": 12.6, "mean_speed_1e5_m_s": 6.11, "ballistic_conductance_1e15_S_m2": {"(001)": 0.527, "(110)": 0.604, "(111)": 0.628}}, "PBEsol": {"rho_lambda_1e-16_ohm_m2": 12.3, "mean_speed_1e5_m_s": 4.97, "ballistic_conductance_1e15_S_m2": {"(001)": 0.556, "(110)": 0.622, "(111)": 0.634}}, "LAK": {"rho_lambda_1e-16_ohm_m2": 12.5, "mean_speed_1e5_m_s": 6.21, "ballistic_conductance_1e15_S_m2": {"(001)": 0.534, "(110)": 0.612, "(111)": 0.637}}, "HSE06": {"rho_lambda_1e-16_ohm_m2": 12.5, "mean_speed_1e5_m_s": 7.31, "ballistic_conductance_1e15_S_m2": {"(001)": 0.528, "(110)": 0.612, "(111)": 0.642}}, "r²SCAN with spin–orbit coupling": {"rho_lambda_1e-16_ohm_m2": 13.5, "mean_speed_1e5_m_s": 5.9, "ballistic_conductance_1e15_S_m2": {"(001)": 0.494, "(110)": 0.565, "(111)": 0.588}}}, "at_0_K": {"Hall_coefficient_1e-10_m3_C": {"r²SCAN": {"equal_mean_free_paths": 1.09, "equal_relaxation_times": -0.716}}, "largest_change_of_a_component_with_finer_meshes_and_sheets_in_r²SCAN": {"equal_mean_free_paths": {"1e-10_m3_C": 0.001, "percent_of_the_largest_component": 0.1}, "equal_relaxation_times": {"1e-10_m3_C": 0.002, "percent_of_the_largest_component": 0.3}}}, "copper_calculated_likewise": {"Hall_coefficient_at_295_K_1e-10_m3_C": {"with_the_phonons'_scattering": {"r²SCAN": -0.399, "PBEsol": -0.389, "RPBE": -0.477}, "equal_mean_free_paths": {"r²SCAN": -0.357, "PBEsol": -0.358, "LAK": -0.35, "HSE06": -0.375}, "equal_relaxation_times": {"r²SCAN": -0.452, "PBEsol": -0.453, "LAK": -0.444, "HSE06": -0.472}}, "transverse_magnetoresistance_at_100_T_nm_percent": {"r²SCAN": 0.027, "PBEsol": 0.027, "LAK": 0.027, "HSE06": 0.028}}, "structure_in_r²SCAN": {"conventional_cell": {"lengths_A": [3.7046, 3.7046, 3.7046], "angles_deg": [90.0, 90.0, 90.0]}, "primitive_vectors_A": [[3.7046, 0.0, 0.0], [0.0, 3.7046, 0.0], [0.0, 0.0, 3.7046]], "fractional_sites": [["Y", 0.0, 0.0, 0.0], ["Hg", 0.5, 0.5, 0.5]]}, "notes_on_the_results": {"doubts": ["The mean Hall coefficient's sign depends on the scattering: r²SCAN's for equal paths is the opposite of that for equal times and the phonons' own scattering in r²SCAN and PBEsol, and so may be wrong."]}, "run_times": ["r²SCAN relaxation of the crystal, with a search for lower electronic states, in our DFT code (2 atoms): 17 s on 32 vCPUs (AMD EPYC).", "r²SCAN Fermi sheets at 295 K, with their orbits in a magnetic field, in our DFT code (2 atoms): 95 s on 16 vCPUs (Intel Xeon).", "r²SCAN Fermi sheets at 0 K, with their orbits in a magnetic field, in our DFT code, 2 runs (2 atoms): 10 to 14 s each on 16 vCPUs (AMD EPYC, Intel Xeon).", "PBEsol Fermi sheets at 295 K, with their orbits in a magnetic field, in our DFT code (2 atoms): 41 s on 16 vCPUs (AMD EPYC).", "LAK Fermi sheets at 295 K, with their orbits in a magnetic field, in our DFT code (2 atoms): 46 s on 16 vCPUs (AMD EPYC).", "HSE06 Fermi sheets at 295 K, with their orbits in a magnetic field, in our DFT code (2 atoms): 63 s on 16 vCPUs (Intel Xeon).", "r²SCAN with spin–orbit coupling Fermi sheets at 295 K, with their orbits in a magnetic field, in our DFT code (2 atoms): 38 s on 16 vCPUs (Intel Xeon).", "r²SCAN phonons and their Hall coefficient, in our DFT code (2 atoms): 205 s on 32 vCPUs (AMD EPYC).", "PBEsol relaxation of the crystal, with a search for lower electronic states, in our DFT code (2 atoms): 32 s on 32 vCPUs (Intel Xeon).", "PBEsol phonons and their Hall coefficient, in our DFT code (2 atoms): 202 s on 32 vCPUs (AMD EPYC).", "RPBE relaxation of the crystal, with a search for lower electronic states, in our DFT code (2 atoms): 14 s on 32 vCPUs (Intel Xeon).", "RPBE phonons and their Hall coefficient, in our DFT code (2 atoms): 275 s on 32 vCPUs (Intel Xeon)."]}